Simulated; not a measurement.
{"step": "Mo(CH2CHCH2)* → Mo* + CH2CHCH2*", "face": "Mo(111)", "about": "Part of a network of reactions for the thermal atomic layer deposition of Mo on itself. The slab was cut from the crystal at rev-vdW-DF2's lattice (a = 3.149 Å), and is 9.7 Å thick, with its lowest 50% of atoms held. In rev-vdW-DF2 its surface energy is 8% above that of the lowest face that was tried, (110). In rev-vdW-DF2's tests of this slab with Cl, CO and an adatom, a finer k-mesh than the energies' moved an energy of adsorption by up to 0.03 eV (1.5%), a wider cell (where the site was the same) by 0.010 eV (0.6%), and more held layers by 0.06 eV (3.7%), where the percentages are of those energies' mean size.", "method": "Plane-wave PAW DFT in our DFT code. rev-vdW-DF2 made the structures and vibrations, from starts that learned potentials proposed, and r²SCAN+rVV10, optB88-vdW and RPBE are single points on those structures. optB88-vdW is close kin to rev-vdW-DF2, so their agreement shows little, and RPBE has no dispersion, so it binds large fragments too weakly. A star marks what is adsorbed. Each fragment is alone in its cell on a clean face, where a film that grows is crowded and rough. Energies are electronic, with no zero-point energy unless they say so. The slab is Mo84, with its lowest 42 atoms held, in a cell of 1.20 nm² by 25 Å, with a dipole correction. Its k-mesh is 2×2 shifted for structures and 3×3 shifted for energies, which are extrapolated from a Gaussian smearing of 0.2 eV. Each energy had a search for lower electronic states. rev-vdW-DF2's also tested for a magnet, and the other methods have spin only where it found one. Wavenumbers are with the slab held still, so by the reduced mass the stretch of a bond to one of its atoms is too low, by up to about half where that atom is much the lighter. Reactants and products are each at their lowest found, and apart, from runs that aren't among those timed here. Atoms count as bonded within 1.22 times the sum of their covalent radii plus 0.1 Å, and hollows of different stacking aren't told apart.", "search": "The learned potential PET-MAD began 32 scans, and refined the lowest, which it also tried at 24 other places. Another learned potential climbed from 32 copies of the lowest tops. DFT tried 4 of the lowest paths, and a lower one may exist. Moves between sites and conformers are taken to be faster than the step. One calculator jumped between all these structures, which is the likely cause of any warning on its trajectory's energy.", "known_errors": ["Against 15 barriers of small molecules on Ru, Rh, Ir and NiAl, derived from measurements (three are those of functionals that match molecular beams, one of them RPBE), the mean absolute error was 0.41 eV (46% of the mean size) in rev-vdW-DF2, 0.50 (55%) in r²SCAN+rVV10, 0.35 (39%) in optB88-vdW and 0.16 (18%) in RPBE. On average rev-vdW-DF2 put the 7 from the gas 0.56 eV (77%) too low, the 5 splittings on the surface 0.29 eV (31%) too low and the 3 recombinations 0.28 eV (22%) too high. In rev-vdW-DF2, 29 differences between them of over 0.2 eV (0.87 on average) were 58% off, and 86% had the right sign. So rev-vdW-DF2 missed our pass mark (0.2 eV and 25%, with differences under 50% off and 85% right in sign). RPBE met it. Trends between faces are barely tested. No measured case had a halogen, a precursor or a large ligand, or was on Mo or a silicide.", "In all 26 whole reactions that were checked against tabulated enthalpies (of metal halides, carbonyls and RuO₄), all four methods put the way from the gaseous precursor to the film too far uphill, by a mean 1.6 to 1.9 eV a molecule (47% to 57% of the mean size). Their spread doesn't show this error, and how it's shared among the steps is unknown.", "A random 162 steps were searched again on PET-MAD alone, about three times as hard and from another seed. In rev-vdW-DF2 its top was over 0.1 eV lower (about 14% of a typical barrier) in 24, and that much higher in 11. Only 10 of the lower ones were converged saddles that lead to the products, and those were at most 0.5 eV lower.", "As a test of the program alone, VASP made r²SCAN+rVV10 single points on the same structures for 1099 steps of smaller fragments without spin. Its barriers differed from our DFT code's by a mean 0.004 eV (0.6% of their mean size), and by at most 0.03."], "outcome": "The top is a saddle that was converged on DFT's forces, with a negative curvature along its mode. DFT relaxations from its two sides gave the structures before and after it. Those could stop at 0.05 eV/Å, so either may be a shelf and no true minimum.", "top_above_the_reactants_eV": {"rev-vdW-DF2": 0.6, "r²SCAN+rVV10": 0.69, "optB88-vdW": 0.56, "RPBE": 0.73, "range": "0.17 eV, 26% of their mean size (0.13 eV without RPBE)"}, "reaction_energy_eV": {"rev-vdW-DF2": 0.29, "r²SCAN+rVV10": 0.36, "optB88-vdW": 0.25, "RPBE": 0.4, "range": "0.15 eV, 46% of their mean size (0.11 eV without RPBE)", "signs": "agree"}, "rates": {"about": "By transition-state theory, at kT/h over the highest in free energy of the top and the two sides, with no tunnelling, diffusion or count of equivalent paths. Where two fragments meet, a constant is per site, and is to be multiplied by both coverages. The adsorbate's atoms vibrate harmonically on a rigid slab, with imaginary modes and those under 50 cm⁻¹ raised to that, which understates the entropy of what is loosely bound.", "°C": [200, 300, 400], "forward": {"rev-vdW-DF2_zero_point_change_to_the_top_eV": -0.04, "rev-vdW-DF2_prefactor_over_the_top_at_300_°C_per_s": "6.7e+12", "log10_rate_constant_per_s": {"rev-vdW-DF2": [6.8, 7.9, 8.7], "r²SCAN+rVV10": [5.9, 7.2, 8.0], "optB88-vdW": [7.3, 8.3, 9.0], "RPBE": [5.4, 6.8, 7.7], "range": [1.9, 1.5, 1.3], "range_without_RPBE": [1.4, 1.1, 1.0]}}, "backward": {"rev-vdW-DF2_zero_point_change_to_the_top_eV": -0.02, "rev-vdW-DF2_prefactor_over_the_top_at_300_°C_per_s": "2.8e+12", "log10_rate_constant_per_s": {"rev-vdW-DF2": [9.4, 9.9, 10.3], "r²SCAN+rVV10": [9.1, 9.7, 10.1], "optB88-vdW": [9.4, 9.9, 10.3], "RPBE": [9.1, 9.7, 10.1], "range": [0.3, 0.2, 0.2], "range_without_RPBE": [0.3, 0.2, 0.2]}}}, "in_rev-vdW-DF2": {"apart": {"Mo(CH2CHCH2)*": "Mo to 7 Mo; C to 1 Mo (×2)", "Mo*": "Mo to 7 Mo", "CH2CHCH2*": "C to 1 Mo; C to 2 Mo (×2)"}, "along_the_path": {"before": {"eV_against_the_top_on_the_structures_mesh": -0.29, "parting_Mo1–C2_Å": 2.42, "bonded": "Mo to 7 Mo; C to 1 Mo (×2); C to 2 Mo"}, "top": {"eV_against_the_top_on_the_structures_mesh": 0.0, "parting_Mo1–C2_Å": 2.95, "bonded": "Mo to 7 Mo; C to 1 Mo (×2); C to 2 Mo; H to 1 Mo"}, "after": {"eV_against_the_top_on_the_structures_mesh": -0.31, "parting_Mo1–C2_Å": 3.43, "bonded": "Mo to 7 Mo; C to 1 Mo; C to 2 Mo (×2)"}}, "at_the_top": {"bonds_to_the_slab_Å": {"Mo1–Mo(s)": [2.44, 2.56, 2.68, 2.69, 3.02, 3.03, 3.08], "C2–Mo(s)": [2.3], "C5–Mo(s)": [2.34], "C7–Mo(s)": [2.35, 2.62], "H8–Mo(s)": [2.12]}, "own_bonds_Å": {"C2–H3": 1.1, "C2–H4": 1.1, "C2–C5": 1.42, "C5–H6": 1.09, "C5–C7": 1.48, "C7–H8": 1.14, "C7–H9": 1.1}, "bader_charge_e": -0.76, "bader_charges_e": {"Mo1": -0.05, "C2": -0.26, "H3": 0.01, "H4": 0.03, "C5": -0.14, "H6": 0.02, "C7": -0.32, "H8": -0.06, "H9": 0.01}, "work_function_eV": {"clean": 4.27, "with_it": 4.0}, "d_band_centre_of_the_bonded_atoms_when_clean_eV": -0.17, "largest_move_of_a_slab_atom_Å": 0.18, "wavenumbers_cm-1": "77i 97 119 128 152 198 263 313 377 429 565 618 770 810 867 946 1069 1147 1189 1300 1363 1422 2533 2939 2962 3025 3053", "structure_Å": "Mo1 0.00 0.00 0.89; C2 2.41 -0.67 2.45; H3 1.50 -0.96 3.00; H4 2.88 0.25 2.80; C5 3.22 -1.73 1.95; H6 2.80 -2.74 1.93; C7 4.65 -1.63 1.59; H8 5.16 -2.59 1.91; H9 5.18 -0.83 2.14; Mo(s) -0.02 0.00 -1.56; Mo(s) 0.82 -2.46 -0.68; Mo(s) 1.66 1.98 -0.68; Mo(s) -2.60 0.49 -0.69; Mo(s) 2.42 -0.45 0.16; Mo(s) -1.72 -1.91 0.06; Mo(s) -0.88 2.39 0.06; Mo(s) 5.00 -0.99 -0.65; Mo(s) 5.81 -3.41 0.06"}}, "run_times": ["a search for a fragment's poses with the learned potential PET-MAD (93 atoms): 588 s on 16 vCPUs (Intel Xeon).", "a search for a step's saddles with the learned potential PET-MAD (93 atoms): 1,659 s on 16 vCPUs (Intel Xeon).", "rev-vdW-DF2 search for a saddle and its ends in our DFT code, with the learned potential PET-MAD choosing the steps, 2 runs (93 atoms): 1,504 to 2,979 s each on 16 vCPUs (AMD EPYC).", "rev-vdW-DF2 relaxation of a slab in our DFT code (84 atoms): 71 s on 16 vCPUs (Intel Xeon).", "rev-vdW-DF2 single point on a slab in our DFT code, with a search for lower electronic states, 3 runs (84 to 93 atoms): 55 to 929 s each on 16 vCPUs (AMD EPYC, Intel Xeon).", "r²SCAN+rVV10 single point on a slab in our DFT code, with a search for lower electronic states, 2 runs (84 to 93 atoms): 183 to 196 s each on 16 vCPUs (AMD EPYC).", "optB88-vdW single point on a slab in our DFT code, with a search for lower electronic states, 2 runs (84 to 93 atoms): 73 to 81 s each on 16 vCPUs (AMD EPYC, Intel Xeon).", "RPBE single point on a slab in our DFT code, with a search for lower electronic states, 2 runs (84 to 93 atoms): 95 to 168 s each on 16 vCPUs (AMD EPYC, Intel Xeon).", "searches for saddles and their ends with a learned potential, and not DFT (93 atoms): 34 s on one shared H100.", "rev-vdW-DF2 force constants of an adsorbate by finite differences in our DFT code, 2 runs (93 atoms): 995 to 1,087 s each on 16 vCPUs (AMD EPYC, Intel Xeon)."]}